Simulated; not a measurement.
{"formula": "Zn3BeS4", "space_group": "R3m", "property": "Bader charges", "method": {"name": "r²SCAN, with Bader's analysis of the density", "program": "our DFT code", "known_error": "In our tests on over 100 crystals, our DFT code's and VASP's mean charges of an element differed by 0.01 e in the median, and by about 0.3 e at most, in perchlorates, where our DFT code's match a calculation with all the electrons."}, "notes": ["Sites are numbered by element in the order of the structure's list, and are given only where an element's atoms differ by 0.05 e or more.", "A Bader charge is not an oxidation state: in a salt it's usually smaller, and in an alloy it also counts how the atoms share the space.", "Our own script averages the atoms' charges, and gives any maximum of the density on a bond between two like atoms of a non-metal or metalloid to those atoms.", "The remaining notes are on the crystal's structure and ground state.", "The gap in r²SCAN is typically 20 to 30% too narrow, by our tests."], "structure": {"cell": {"a": 3.722, "c": 36.596}, "sites": [["Zn", "3a", 0, 0, 0], ["Zn", "3a", 0, 0, 0.247], ["Zn", "3a", 0, 0, 0.494], ["Be", "3a", 0, 0, 0.7466], ["S", "3a", 0, 0, 0.1837], ["S", "3a", 0, 0, 0.4303], ["S", "3a", 0, 0, 0.6895], ["S", "3a", 0, 0, 0.9367]], "relaxed_in": "r²SCAN", "starting_structure": "a calculated one from the Materials Project"}, "values": {"mean_charges_e": {"Zn": 0.96, "Be": 1.68, "S": -1.14}, "charges_of_unlike_sites_e": {"S1": -0.96, "S2": -1.47, "S3": -1.15, "S4": -0.96}, "mean_basin_volumes_Å3": {"Zn": 12.7, "Be": 2.3, "S": 26.4}}, "ground_state": {"method": "r²SCAN", "program": "our DFT code", "energy_above_hull_meV_per_atom": 37, "magnetic_order": "none"}, "run_times": {"this_property": ["Our DFT code, r²SCAN single point with Bader charges (8 atoms, 256 k-points): 15 s on 4 vCPUs (AMD EPYC)."]}}